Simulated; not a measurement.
{"material": "amorphous SiO₂/largely crystalline HfO₂ with an oxide layer of 75% Al and 25% W", "family": "dipole layers between amorphous silica and largely crystalline hafnia", "design": {"dopant": "W", "codopant": "Al", "share": 75}, "added_cations_1e14_per_cm2": {"Al": 5.44, "W": 1.81}, "method": "Learned potentials made this structure. NEP89 quenched the two films, and PET-MAD relaxed them, and then, with every mass set to 25 u, melted the middle of the stack at 5000 K, held it at 3200 K for 4.5 ps, cooled it to 1400 K in 9 ps and then to 100 K, and relaxed it. r²SCAN at 500 eV (PAW, Γ point, dipole correction) then relaxed it for up to 12 steps, towards 0.12 eV/Å. Atoms tagged 0 stayed where the potentials put them, and those tagged 2 moved as one body. The undoped stacks' and crystalline oxides' values were calculated beforehand in the DFT code, with the same PAW files. A threshold shift is the vacuum step of a blank, which is the same stack with a layer of HfO₂, less this stack's.", "check_against_measurements": "This method missed its check: for six elements, differences between mean shifts were 0.32 V off, where 0.25 was allowed and predicting no change gives 0.44. That supports a large change's direction, and not its size. The other quantities are unchecked. Measured with Al alone, in other stacks: +40 mV for each 10¹⁴/cm² (Suarez-Segovia et al., IEEE Electron Device Letters), and +0.12 V for 0.56 nm of its oxide (Zheng et al., IEEE Transactions on Electron Devices, 2022). No measured shift was compared for W.", "limits": "There is no silicon channel, gate metal or fixed charge, and the layer was put at the interface by hand. The potentials have no explicit long-range electrostatics. PET-MAD's energies favour large dipoles more than r²SCAN's do, so it probably exaggerates differences between layers. The slab's free faces can set its gap. The melt's height is fixed by an assumed volume for each oxide, which the added thickness mostly repeats.", "note": "This is one small glass. Its step scatters from glass to glass by 0.6 to 1.2 V, depending on the layer, so only the mean of many is a prediction. A state's shares are as the DFT code divides it among the atoms, and another division would give other shares.", "zero_of_the_shifts": "The blank only adds HfO₂ to HfO₂, which should shift nothing, yet its vacuum step lies 0.26 ± 0.05 V from that of the stack with no layer, for an unknown cause. So the zero of these shifts is unsure by about that much, and those from the blank were mostly more negative than the measured ones.", "threshold_shift_of_all_cells_V": {"mean": 0.065, "standard_error": 0.077, "cells": 125, "mean_from_the_stack_with_no_layer": 0.329}, "r2SCAN": {"vacuum_step_hafnia_less_silica_eV": -2.555, "slab_gap_eV": 3.337, "highest_filled_state_shares": {"O": 0.96, "Si": 0.03, "Hf": 0.0, "Al": 0.0, "W": 0.0}, "lowest_empty_state_shares": {"O": 0.37, "Si": 0.0, "Hf": 0.05, "Al": 0.01, "W": 0.56}, "threshold_shift_V": 0.929, "largest_force_left_eV_per_angstrom": 0.39, "dopants": {"Al": {"effective_coordination_number": 4.02, "oxygen_bond_angstrom": 1.771, "share_of_its_oxygens_on_Si": 0.26, "share_of_its_oxygens_on_Hf": 0.63}, "W": {"effective_coordination_number": 4.18, "oxygen_bond_angstrom": 1.815, "share_of_its_oxygens_on_Si": 0.0, "share_of_its_oxygens_on_Hf": 0.67}}, "Si_O_Si_bridges": 45, "oxygens_on_one_Si": 6, "O_O_bonds": 0}, "structure_from_the_learned_potentials": {"cell_angstrom": [10.5, 10.5, 29.0], "elements": "O Si O O O O O O O O O O O Si Si Si O O Si Si O O O O Si Si O Si Si O Si O Si O O O O Si O Si Si O O O Si O O O O O Si O O O O O O O Si O Si O Si O O Si Si Si Si O O O O Hf O O O Hf O O O Hf O O Hf O O Hf Hf O O Hf O O O O Hf O O O O Hf Hf O Hf O Hf Hf O Hf O O O Hf O O Hf O O Hf O O O Hf Hf O Hf O O O O Hf Hf O O Hf O O O O O Hf O O O Al O O O O O O Al O O W O Al O O Al O O O Al W Al", "tags": "10011000111011110011001000001110011011000111110101101001111000011100110012112122211122112221111112212122222121121222112122112111221221122111222111111111111111111111111", "positions_angstrom": [[7.912, 5.756, 15.671], [8.002, 7.991, 6.058], [7.133, 3.147, 7.429], [7.877, 6.607, 9.516], [0.875, 5.803, 10.331], [8.863, 3.274, 5.521], [6.727, 7.056, 5.671], [1.797, 2.548, 8.508], [10.132, 7.634, 12.064], [2.71, 8.326, 13.017], [2.992, 7.124, 10.698], [3.029, 1.208, 6.594], [7.799, 8.892, 12.104], [6.473, 9.783, 11.837], [9.504, 3.591, 11.784], [2.788, 8.528, 11.445], [7.755, 9.486, 5.396], [6.931, 1.698, 5.172], [4.767, 4.552, 11.338], [0.825, 0.283, 11.421], [6.109, 5.636, 7.804], [7.339, 0.576, 7.532], [10.256, 3.215, 10.392], [2.779, 5.827, 8.409], [5.842, 5.8, 6.217], [6.678, 1.872, 8.299], [9.803, 2.257, 7.976], [6.895, 0.259, 5.973], [4.911, 9.154, 9.5], [0.854, 8.456, 15.755], [0.154, 6.138, 11.763], [10.271, 7.116, 8.189], [10.006, 3.238, 6.658], [1.621, 1.308, 12.441], [5.364, 3.058, 11.551], [5.298, 10.439, 5.976], [5.824, 5.32, 10.388], [6.75, 2.239, 11.394], [10.113, 4.796, 7.104], [2.876, 5.554, 6.81], [8.895, 7.682, 8.847], [7.088, 2.03, 9.822], [8.036, 3.0, 11.986], [6.243, 9.796, 10.195], [9.293, 8.908, 11.537], [2.11, 3.476, 14.432], [8.03, 8.326, 7.642], [3.297, 4.535, 10.632], [1.516, 6.285, 6.225], [3.909, 9.426, 10.728], [1.111, 2.258, 13.691], [4.183, 9.732, 8.141], [6.638, 0.853, 12.201], [0.881, 2.665, 6.009], [4.234, 6.1, 6.086], [9.283, 8.812, 9.918], [1.478, 9.369, 11.069], [0.56, 0.862, 9.947], [2.463, 5.786, 9.992], [3.01, 3.944, 6.616], [10.464, 6.344, 6.765], [6.355, 4.455, 5.401], [4.367, 0.51, 7.179], [9.351, 5.188, 11.837], [10.428, 3.158, 13.055], [6.294, 6.327, 9.241], [2.219, 2.569, 6.928], [7.271, 3.165, 5.816], [0.349, 2.262, 9.224], [5.338, 7.629, 9.199], [9.401, 7.14, 5.759], [5.075, 1.674, 8.082], [7.972, 1.858, 17.605], [9.17, 9.939, 23.4], [4.329, 9.808, 19.872], [0.478, 9.649, 19.893], [5.669, 8.476, 22.007], [9.069, 5.946, 19.662], [2.17, 0.698, 21.82], [2.17, 3.224, 22.009], [7.42, 0.733, 23.776], [3.862, 10.397, 16.768], [3.472, 1.651, 16.084], [8.756, 4.44, 18.186], [7.419, 7.357, 22.297], [3.918, 5.983, 23.768], [0.371, 7.073, 20.191], [9.917, 1.468, 16.409], [2.17, 9.941, 23.402], [3.921, 8.791, 23.828], [9.168, 0.693, 21.817], [5.668, 8.233, 19.381], [7.684, 1.797, 20.148], [9.79, 10.179, 17.689], [5.516, 0.783, 17.644], [2.775, 6.409, 14.936], [5.728, 0.949, 19.619], [3.92, 0.733, 23.772], [2.17, 8.474, 22.009], [4.845, 8.462, 17.557], [5.67, 5.95, 21.815], [2.128, 6.097, 19.703], [3.92, 2.108, 22.301], [9.17, 3.219, 22.012], [5.67, 4.692, 23.397], [7.417, 3.543, 23.827], [3.918, 7.359, 22.299], [1.878, 3.107, 18.97], [7.419, 8.791, 23.824], [4.13, 6.652, 16.911], [3.395, 1.705, 19.793], [0.421, 3.54, 23.827], [5.796, 3.081, 19.014], [5.671, 9.942, 23.4], [9.171, 8.47, 22.009], [0.417, 5.981, 23.777], [9.527, 0.476, 19.625], [3.992, 7.172, 20.237], [9.173, 5.943, 21.816], [2.4, 10.401, 19.892], [2.164, 5.947, 21.818], [3.92, 3.542, 23.826], [0.719, 4.637, 19.516], [0.528, 8.482, 17.634], [0.419, 7.354, 22.302], [7.491, 4.566, 20.153], [5.432, 4.88, 19.895], [2.323, 7.064, 17.895], [0.42, 8.79, 23.828], [7.419, 5.984, 23.768], [5.73, 10.217, 15.448], [2.169, 4.691, 23.4], [7.418, 2.106, 22.302], [7.448, 7.217, 20.093], [3.44, 4.491, 19.883], [0.42, 2.105, 22.301], [5.67, 3.225, 22.006], [6.923, 9.843, 19.478], [2.568, 4.045, 17.378], [0.431, 1.794, 20.201], [5.672, 0.699, 21.82], [9.17, 4.69, 23.4], [0.418, 0.731, 23.772], [9.379, 3.411, 15.897], [4.45, 4.727, 15.712], [4.496, 5.796, 14.326], [9.688, 6.799, 17.79], [5.214, 7.196, 15.108], [5.446, 6.097, 18.328], [2.237, 9.935, 17.917], [4.661, 5.287, 12.75], [6.307, 2.516, 15.324], [3.311, 3.365, 15.959], [8.312, 0.579, 15.356], [3.461, 9.136, 15.268], [9.281, 5.136, 16.456], [0.653, 1.308, 14.884], [2.156, 8.126, 14.631], [0.266, 5.64, 15.54], [0.664, 2.089, 17.756], [7.615, 3.186, 18.937], [1.23, 5.775, 12.875], [9.895, 10.338, 12.056], [5.427, 9.114, 12.847], [5.079, 8.86, 14.489], [6.806, 1.122, 16.143], [1.516, 5.207, 14.433]]}, "structure_after_r2SCAN": {"cell_angstrom": [10.5, 10.5, 29.0], "elements": "O Si O O O O O O O O O O O Si Si Si O O Si Si O O O O Si Si O Si Si O Si O Si O O O O Si O Si Si O O O Si O O O O O Si O O O O O O O Si O Si O Si O O Si Si Si Si O O O O Hf O O O Hf O O O Hf O O Hf O O Hf Hf O O Hf O O O O Hf O O O O Hf Hf O Hf O Hf Hf O Hf O O O Hf O O Hf O O Hf O O O Hf Hf O Hf O O O O Hf Hf O O Hf O O O O O Hf O O O Al O O O O O O Al O O W O Al O O Al O O O Al W Al", "tags": "10011000111011110011001000001110011011000111110101101001111000011100110012112122211122112221111112212122222121121222112122112111221221122111222111111111111111111111111", "positions_angstrom": [[8.428, 5.582, 15.498], [8.002, 7.991, 6.058], [7.133, 3.147, 7.429], [7.872, 6.616, 9.532], [0.914, 5.677, 10.352], [8.863, 3.274, 5.521], [6.727, 7.056, 5.671], [1.797, 2.548, 8.508], [10.137, 7.482, 12.018], [2.595, 8.404, 12.977], [3.046, 6.992, 10.785], [3.029, 1.208, 6.594], [7.867, 8.816, 12.13], [6.504, 9.627, 11.802], [9.548, 3.41, 11.825], [2.788, 8.448, 11.406], [7.755, 9.486, 5.396], [6.931, 1.698, 5.172], [4.818, 4.394, 11.254], [0.886, 0.117, 11.294], [6.109, 5.636, 7.804], [7.339, 0.576, 7.532], [10.282, 3.117, 10.413], [2.779, 5.827, 8.409], [5.842, 5.8, 6.217], [6.678, 1.872, 8.299], [9.803, 2.257, 7.976], [6.895, 0.259, 5.973], [4.909, 9.102, 9.481], [1.214, 8.188, 15.765], [0.185, 5.989, 11.784], [10.271, 7.116, 8.189], [10.006, 3.238, 6.658], [1.742, 1.093, 12.317], [5.392, 2.889, 11.426], [5.298, 10.439, 5.976], [5.858, 5.247, 10.366], [6.79, 2.082, 11.375], [10.113, 4.796, 7.104], [2.876, 5.554, 6.81], [8.895, 7.682, 8.847], [7.164, 1.927, 9.81], [8.072, 2.818, 12.024], [6.278, 9.677, 10.17], [9.349, 8.799, 11.537], [2.332, 3.199, 14.22], [8.03, 8.326, 7.642], [3.339, 4.422, 10.57], [1.516, 6.285, 6.225], [3.929, 9.361, 10.732], [1.261, 2.014, 13.58], [4.183, 9.732, 8.141], [6.613, 0.7, 12.187], [0.881, 2.665, 6.009], [4.234, 6.1, 6.086], [9.29, 8.799, 9.923], [1.492, 9.207, 10.832], [0.542, 0.774, 9.876], [2.499, 5.702, 9.994], [3.01, 3.944, 6.616], [10.464, 6.344, 6.765], [6.355, 4.455, 5.401], [4.367, 0.51, 7.179], [9.413, 5.007, 11.94], [10.512, 2.891, 13.043], [6.297, 6.3, 9.243], [2.219, 2.569, 6.928], [7.271, 3.165, 5.816], [0.355, 2.208, 9.206], [5.292, 7.566, 9.195], [9.401, 7.14, 5.759], [5.075, 1.674, 8.082], [8.088, 1.633, 17.398], [9.635, 9.502, 23.348], [4.704, 9.391, 19.867], [0.895, 9.289, 19.649], [6.135, 8.038, 21.954], [9.465, 5.59, 19.602], [2.635, 0.261, 21.768], [2.636, 2.786, 21.956], [7.886, 0.295, 23.724], [4.161, 10.076, 16.554], [3.834, 1.164, 15.567], [9.061, 4.169, 18.091], [7.884, 6.92, 22.244], [4.384, 5.546, 23.716], [0.8, 6.706, 20.154], [10.074, 1.171, 16.305], [2.636, 9.503, 23.349], [4.386, 8.354, 23.776], [9.633, 0.255, 21.765], [6.096, 7.918, 19.323], [8.154, 1.441, 20.009], [10.035, 9.821, 17.537], [5.703, 0.537, 17.51], [3.095, 6.148, 14.759], [6.06, 0.632, 19.498], [4.386, 0.296, 23.719], [2.636, 8.036, 21.957], [5.24, 8.192, 17.523], [6.136, 5.512, 21.763], [2.531, 5.759, 19.636], [4.385, 1.671, 22.249], [9.635, 2.781, 21.96], [6.135, 4.255, 23.345], [7.882, 3.105, 23.774], [4.384, 6.922, 22.246], [2.2, 2.711, 19.002], [7.884, 8.354, 23.771], [4.523, 6.48, 16.831], [3.926, 1.342, 19.861], [0.887, 3.102, 23.774], [6.162, 2.749, 18.977], [6.136, 9.504, 23.348], [9.637, 8.033, 21.956], [0.883, 5.544, 23.724], [10.021, 0.295, 19.398], [4.46, 6.667, 20.185], [9.639, 5.505, 21.763], [2.811, 10.055, 19.838], [2.63, 5.51, 21.766], [4.386, 3.105, 23.774], [1.092, 4.298, 19.41], [0.809, 8.214, 17.627], [0.885, 6.916, 22.25], [7.849, 4.23, 20.08], [5.802, 4.586, 19.778], [2.739, 6.726, 17.854], [0.886, 8.352, 23.776], [7.885, 5.546, 23.716], [6.098, 9.795, 15.372], [2.635, 4.254, 23.347], [7.884, 1.668, 22.25], [7.872, 6.869, 20.048], [3.758, 4.099, 19.565], [0.886, 1.668, 22.248], [6.135, 2.788, 21.954], [7.234, 9.528, 19.255], [2.577, 2.946, 17.169], [1.164, 1.296, 20.212], [6.138, 0.262, 21.767], [9.635, 4.253, 23.348], [0.883, 0.293, 23.72], [9.665, 3.136, 15.818], [4.521, 4.32, 15.708], [4.742, 5.392, 14.328], [10.069, 6.493, 17.773], [5.648, 6.739, 15.026], [5.849, 5.78, 18.194], [2.626, 9.805, 17.819], [4.749, 5.008, 12.722], [6.472, 2.176, 15.108], [3.495, 2.85, 15.707], [8.566, 0.339, 15.214], [3.878, 8.544, 15.282], [9.678, 4.855, 16.394], [0.92, 1.122, 14.877], [2.415, 7.837, 14.558], [0.798, 5.231, 15.684], [0.186, 1.738, 18.159], [7.975, 2.863, 18.844], [1.263, 5.678, 12.915], [10.023, 10.188, 12.063], [5.496, 8.835, 12.78], [5.481, 8.419, 14.427], [7.017, 0.84, 15.994], [1.823, 4.949, 14.318]]}, "run_times": ["melt and quench of 2 cells with the learned potential PET-MAD, 64 runs (167 atoms): 2,477 to 5,431 s each on 4 vCPUs (AMD EPYC, Intel Xeon).", "r²SCAN relaxation, 128 runs (167 atoms): 90 to 1,024 s each on 16 vCPUs (AMD EPYC, Intel Xeon).", "HSE06 single point, 4 runs (167 atoms): 403 to 511 s each on 16 vCPUs (AMD EPYC)."]}